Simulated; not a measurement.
{"formula": "La2MnTiO6", "space_group": "P2_1/c", "property": "magnetic ground state among collinear orders", "method": {"name": "r²SCAN+U (U = 1.7 eV on Mn and 1.4 eV on Ti)", "program": "dft", "known_error": "On oxides and halides with a U in our tests, it told rightly whether a magnet has a net moment or is an antiferromagnet in 158 of 184, missed measured ordered moments by 0.3 μB on average, and gave an order to 10 of 11 that really have none. Its competing phases and elements may have used one too. Put on one zero, their energies agreed within 0.13 meV per atom in nine of ten, but about one magnetic run in fifty ended in another state."}, "notes": ["The moments are spins alone, and a site's is that within a sphere whose radius is about 0.4 of its atom's shortest bond.", "In our tests on oxides of divalent Mn or Ni, the gap in r²SCAN with a U was mostly too narrow, by up to 1.8 eV."], "caution": "Some of these results are doubtful; see the notes after them.", "structure": {"cell": {"a": 5.606, "b": 5.723, "c": 9.736, "beta": 125.04}, "sites": [["La", "4e", 0.259, 0.0447, 0.7492], ["Mn", "2a", 0, 0, 0], ["Ti", "2d", 0.5, 0, 0.5], ["O", "4e", 0.1718, 0.0281, 0.2621], ["O", "4e", 0.2644, 0.6944, 0.0457], ["O", "4e", 0.3576, 0.2181, 0.0502]], "relaxed_in": "r²SCAN+U (U = 1.7 eV on Mn and 1.4 eV on Ti)", "starting_structure": "a calculated one from the Materials Project"}, "values": {"magnetic_order": "antiferromagnetic", "kind_of_order_is_decided_in_this_method": true, "net_moment_μB_per_formula_unit": 0.0, "site_moments_μB": {"Mn": [4.18, -4.18]}, "list_of_orders": [{"order": "the ground state's order (spins opposed in all of the Mn–Mn pairs at 5.61 Å, half at 5.65 Å and none at 5.72 Å)", "energy_meV_per_magnetic_atom": -3.5}, {"order": "spins opposed in none of the Mn–Mn pairs at 5.61 Å, half at 5.65 Å and all at 5.72 Å", "energy_meV_per_magnetic_atom": -3.2}, {"order": "spins opposed in none of the Mn–Mn pairs at 5.61 Å, all at 5.65 Å and none at 5.72 Å", "energy_meV_per_magnetic_atom": -1.9}, {"order": "spins opposed in all of the Mn–Mn pairs at 5.61 Å, half at 5.65 Å and all at 5.72 Å", "energy_meV_per_magnetic_atom": -1.9}, {"order": "parallel spins", "energy_meV_per_magnetic_atom": 0}]}, "ground_state": {"method": "r²SCAN+U", "program": "dft", "energy_above_hull_meV_per_atom": 0}, "notes_on_the_results": {"notes": ["By their coarse meshes of k-points, the list's energies can be several meV off.", "Spins are opposed in all of the Mn–Mn pairs at 5.61 Å and in half at 5.65 Å. The spins form alternating (100) layers, 4.6 Å apart.", "This is the lowest state found from eight collinear starts. The list's distances and energies, per Mn, are from rougher runs with fewer k-points, on the structure relaxed from parallel spins. With the full k-points, and relaxed only where that promised a gain, this state lies 3.5 meV per Mn below parallel spins. Relaxing this order promised next to no gain, so its structure is the one to which the parallel start relaxed. The list leaves out further states, from −1.8 up."]}}